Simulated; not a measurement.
{"formula": "La12Co6Cu", "space_group": "Im-3", "property": "plasma frequency and Fermi velocity", "method": {"name": "r²SCAN", "program": "The DFT code and BoltzTraP2 26.3.1", "known_error": "In our tests on 28 metals, its plasma frequencies missed the measured ones by 13% in the median and were mostly too high, most of all in the magnets Fe and FeSn, at 1.7 and 2.6 times the measured."}, "notes": ["BoltzTraP2 interpolated the bands from 10429 irreducible k-points. The sums over the Fermi surface are at 300 K, without spin–orbit coupling. The plasma frequency is Drude's, unscreened. All electrons are taken to have one mean free path λ, which isn't calculated. Correlations that make electrons heavier are left out.", "These are the figures of the magnetic order that is given, and can change much with that order.", "The remaining notes are on the crystal's structure and ground state.", "r²SCAN puts the magnetic metals Cr, Fe and Co too low in energy beside many of their compounds, so one that has been made can seem unstable, most of all where that element is among its competing phases.", "r²SCAN can give a metal moments that are too large, or that the real one lacks, and can choose the wrong order."], "caution": "The crystal's structure or ground state is in some doubt; see the notes after the results.", "structure": {"cell": {"a": 10.107}, "sites": [["La", "24g", 0, 0.1919, 0.3083], ["Co", "12e", 0.1127, 0, 0.5], ["Cu", "2a", 0, 0, 0]], "relaxed_in": "r²SCAN", "starting_structure": "a calculated one from the Alexandria database"}, "values": {"plasma_frequency_eV": 1.94, "rms_fermi_velocity_1e5_m_per_s": 2.09, "resistivity_times_mean_free_path_1e-16_ohm_m2": 30.5, "spin_polarisation_of_current_percent": 4}, "ground_state": {"method": "r²SCAN", "program": "dft", "energy_above_hull_meV_per_atom": 92, "magnetic_order": "ferrimagnetic", "kind_of_order_is_decided_in_this_method": false}, "notes_on_the_results": {"notes": ["The mean plasma frequency is 1.40 eV for the majority spin and 1.35 eV for the minority spin, which add in squares. In these sums the two spins have 0.43 and 0.47 states per eV and atom, with root-mean-square velocities of 2.19 and 2.00 × 10⁵ m/s. With one relaxation time, the current's spin polarisation is 4%, in favour of the majority spin.", "The remaining notes are on the crystal's structure and ground state.", "The magnetic order is undecided, since the lowest states are too close to rank with confidence.", "A non-collinear magnetic order, of which none was calculated, is likely to be lower."]}, "run_times": {"this_property": ["r²SCAN single point with band energies, 55 runs (19 atoms, 6×6×6 k-mesh, spin-polarised): from 77 s (bands at 46 k-points) to 5.5 min (bands at 339 k-points) on 16 vCPUs, summing to 2.6 h.", "BoltzTraP2, band interpolation and Boltzmann transport, 5 runs (19 atoms, 25 bands): from 4 s (46 irreducible k-points) to 15 s (1,245 irreducible k-points) on 4 vCPUs (Intel Xeon), summing to 33 s.", "BoltzTraP2, band interpolation and Boltzmann transport, 2 runs (19 atoms, 25 bands): 61 s (3,729 irreducible k-points) and 7.7 min (10,429 irreducible k-points) on 32 vCPUs (AMD EPYC).", "Together these used 47 vCPU-hours."]}}